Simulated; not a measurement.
{"series": "Core levels after a step on several surfaces: first TaCl₅ binds at X–H and loses Cl as HCl; and in this step NH₃ replaces the grafted group's Cl with NH₂, releasing HCl", "what_changes": "the surface", "about": "These values are gathered from the members' own records, and the series may have further members that aren't given here. A pair of members is compared in the methods that have both. The methods disagree on it if two put it in opposite orders, each by more than any stated margin, and it's otherwise too close to tell if one is within that margin. Signs are counted likewise. A percentage is null where the mean size is within the margin. Agreement between methods doesn't show that they're right.", "quantities": [{"quantity": "Ta 4f7/2 binding energy from the clean face's vacuum level, in eV", "methods_and_checks": ["Plane-wave PAW DFT in VASP 6.6.1, as the difference of total energies with and without a core hole, corrected on a surface for the hole's periodic images. Each functional takes the same structure, which r²SCAN+rVV10 in our DFT code relaxed, mostly from a learned potential's proposal. Each element's binding energies are tied to one measured line, so the functionals' agreement on their size shows little, and it's their changes between members that test them. The runs have a frozen core, and on our test molecules r²SCAN's 2p shifts of Al, Si, P and S were on average 6 to 7% larger than all-electron PySCF's, by up to 0.6 eV, and some metals' were off by as large a share or more. A small shift whose initial- and final-state parts nearly cancel can be off by a larger one. A member with unlike atoms of an element gives the sort that its note names. Unless the quantity names an element, that atom can be of another element from one member to the next, as the one that binds comes first. Outside metals each face has its own zero, its vacuum level, so a change of binding energy between faces includes that of their potentials, and spectra wouldn't show it as it stands. Members can differ in their site and coverage, and their own records have the known errors."], "members": [{"member": "α-cristobalite SiO₂(101) with 4.9 single silanols per nm²", "note": "4f7/2 of Ta in Cl3H2NTa, bonded to N and 3 Cl, and to 2 O of the surface; its sort is unchecked against measurements", "r²SCAN": 32.72, "HSE06": 32.74, "PBEsol": 32.08}, {"member": "β-Si₃N₄(0001) with 6.0 NH₂ and 6.0 NH per nm²", "note": "4f7/2 of Ta in Cl3H2NTa, bonded to N and 3 Cl, and to N of the surface; its own record has a doubt; its sort is unchecked against measurements", "r²SCAN": 29.18, "HSE06": 29.09, "PBEsol": 28.69}], "agreement": {"margin": 0.1, "all methods": {"on_each_member's_sign": {"agree": 2, "disagree": 0}, "on_each_pair's_order": {"agree": 1, "disagree": 0}}, "HSE06 against r²SCAN": {"on_each_member's_sign": {"agree": 2, "disagree": 0}, "on_each_pair's_order": {"agree": 1, "disagree": 0}, "mean_difference": -0.035, "mean_absolute_difference_as_percent_of_the_mean_size": 0.2, "mean_absolute_difference_in_changes_between_members_as_percent_of_their_mean_size": 3.1}, "PBEsol against r²SCAN": {"on_each_member's_sign": {"agree": 2, "disagree": 0}, "on_each_pair's_order": {"agree": 1, "disagree": 0}, "mean_difference": -0.565, "mean_absolute_difference_as_percent_of_the_mean_size": 1.8, "mean_absolute_difference_in_changes_between_members_as_percent_of_their_mean_size": 4.2}}}, {"quantity": "Cl 2p3/2 binding energy from the clean face's vacuum level, in eV", "methods_and_checks": ["Plane-wave PAW DFT in VASP 6.6.1, as the difference of total energies with and without a core hole, corrected on a surface for the hole's periodic images. Each functional takes the same structure, which r²SCAN+rVV10 in our DFT code relaxed, mostly from a learned potential's proposal. Each element's binding energies are tied to one measured line, so the functionals' agreement on their size shows little, and it's their changes between members that test them. The runs have a frozen core, and on our test molecules r²SCAN's 2p shifts of Al, Si, P and S were on average 6 to 7% larger than all-electron PySCF's, by up to 0.6 eV, and some metals' were off by as large a share or more. A small shift whose initial- and final-state parts nearly cancel can be off by a larger one. A member with unlike atoms of an element gives the sort that its note names. Unless the quantity names an element, that atom can be of another element from one member to the next, as the one that binds comes first. Outside metals each face has its own zero, its vacuum level, so a change of binding energy between faces includes that of their potentials, and spectra wouldn't show it as it stands. Members can differ in their site and coverage, and their own records have the known errors."], "members": [{"member": "α-cristobalite SiO₂(101) with 4.9 single silanols per nm²", "note": "2p3/2 of Cl in Cl3H2NTa, bonded to Ta; its sort is unchecked against measurements", "r²SCAN": 204.61, "HSE06": 204.63, "PBEsol": 204.61}, {"member": "β-Si₃N₄(0001) with 6.0 NH₂ and 6.0 NH per nm²", "note": "2p3/2 of Cl in Cl3H2NTa, bonded to Ta; its own record has a doubt; its sort is unchecked against measurements", "r²SCAN": 202.47, "HSE06": 202.46, "PBEsol": 202.51}], "agreement": {"margin": 0.1, "all methods": {"on_each_member's_sign": {"agree": 2, "disagree": 0}, "on_each_pair's_order": {"agree": 1, "disagree": 0}}, "HSE06 against r²SCAN": {"on_each_member's_sign": {"agree": 2, "disagree": 0}, "on_each_pair's_order": {"agree": 1, "disagree": 0}, "mean_difference": 0.005, "mean_absolute_difference_as_percent_of_the_mean_size": 0.0, "mean_absolute_difference_in_changes_between_members_as_percent_of_their_mean_size": 1.4}, "PBEsol against r²SCAN": {"on_each_member's_sign": {"agree": 2, "disagree": 0}, "on_each_pair's_order": {"agree": 1, "disagree": 0}, "mean_difference": 0.02, "mean_absolute_difference_as_percent_of_the_mean_size": 0.0, "mean_absolute_difference_in_changes_between_members_as_percent_of_their_mean_size": 1.9}}}, {"quantity": "N 1s binding energy from the clean face's vacuum level, in eV", "methods_and_checks": ["Plane-wave PAW DFT in VASP 6.6.1, as the difference of total energies with and without a core hole, corrected on a surface for the hole's periodic images. Each functional takes the same structure, which r²SCAN+rVV10 in our DFT code relaxed, mostly from a learned potential's proposal. Each element's binding energies are tied to one measured line, so the functionals' agreement on their size shows little, and it's their changes between members that test them. The runs have a frozen core, and on our test molecules r²SCAN's 2p shifts of Al, Si, P and S were on average 6 to 7% larger than all-electron PySCF's, by up to 0.6 eV, and some metals' were off by as large a share or more. A small shift whose initial- and final-state parts nearly cancel can be off by a larger one. A member with unlike atoms of an element gives the sort that its note names. Unless the quantity names an element, that atom can be of another element from one member to the next, as the one that binds comes first. Outside metals each face has its own zero, its vacuum level, so a change of binding energy between faces includes that of their potentials, and spectra wouldn't show it as it stands. Members can differ in their site and coverage, and their own records have the known errors."], "members": [{"member": "α-cristobalite SiO₂(101) with 4.9 single silanols per nm²", "note": "1s of N in Cl3H2NTa, bonded to 2 H and Ta; its sort is unchecked against measurements", "r²SCAN": 404.55, "HSE06": 404.61, "PBEsol": 404.53}, {"member": "β-Si₃N₄(0001) with 6.0 NH₂ and 6.0 NH per nm²", "note": "1s of N in Cl3H2NTa, bonded to 2 H and Ta; its own record has a doubt; its sort is unchecked against measurements", "r²SCAN": 401.5, "HSE06": 401.51, "PBEsol": 401.57}], "agreement": {"margin": 0.1, "all methods": {"on_each_member's_sign": {"agree": 2, "disagree": 0}, "on_each_pair's_order": {"agree": 1, "disagree": 0}}, "HSE06 against r²SCAN": {"on_each_member's_sign": {"agree": 2, "disagree": 0}, "on_each_pair's_order": {"agree": 1, "disagree": 0}, "mean_difference": 0.035, "mean_absolute_difference_as_percent_of_the_mean_size": 0.0, "mean_absolute_difference_in_changes_between_members_as_percent_of_their_mean_size": 1.6}, "PBEsol against r²SCAN": {"on_each_member's_sign": {"agree": 2, "disagree": 0}, "on_each_pair's_order": {"agree": 1, "disagree": 0}, "mean_difference": 0.025, "mean_absolute_difference_as_percent_of_the_mean_size": 0.0, "mean_absolute_difference_in_changes_between_members_as_percent_of_their_mean_size": 3.0}}}, {"quantity": "shift from the substrate's own line, of a surface atom that the species has changed, in eV", "methods_and_checks": ["Plane-wave PAW DFT in VASP 6.6.1, as the difference of total energies with and without a core hole, corrected on a surface for the hole's periodic images. Each functional takes the same structure, which r²SCAN+rVV10 in our DFT code relaxed, mostly from a learned potential's proposal. Each element's binding energies are tied to one measured line, so the functionals' agreement on their size shows little, and it's their changes between members that test them. The runs have a frozen core, and on our test molecules r²SCAN's 2p shifts of Al, Si, P and S were on average 6 to 7% larger than all-electron PySCF's, by up to 0.6 eV, and some metals' were off by as large a share or more. A small shift whose initial- and final-state parts nearly cancel can be off by a larger one. A member with unlike atoms of an element gives the sort that its note names. Unless the quantity names an element, that atom can be of another element from one member to the next, as the one that binds comes first. Outside metals each face has its own zero, its vacuum level, so a change of binding energy between faces includes that of their potentials, and spectra wouldn't show it as it stands. Members can differ in their site and coverage, and their own records have the known errors."], "members": [{"member": "α-cristobalite SiO₂(101) with 4.9 single silanols per nm²", "note": "1s of surface O bonded to Si, and to Ta of the species; its sort is unchecked against measurements", "r²SCAN": -0.48, "HSE06": -0.48, "PBEsol": -0.44}, {"member": "β-Si₃N₄(0001) with 6.0 NH₂ and 6.0 NH per nm²", "note": "1s of surface N bonded to Si, and to Ta of the species; its own record has a doubt; its sort is unchecked against measurements", "r²SCAN": -0.36, "HSE06": -0.34, "PBEsol": -0.29}], "agreement": {"margin": 0.1, "all methods": {"on_each_member's_sign": {"agree": 2, "disagree": 0}, "on_each_pair's_order": {"agree": 1, "disagree": 0}}, "HSE06 against r²SCAN": {"on_each_member's_sign": {"agree": 2, "disagree": 0}, "on_each_pair's_order": {"agree": 1, "disagree": 0}, "mean_difference": 0.01, "mean_absolute_difference_as_percent_of_the_mean_size": 2.4, "mean_absolute_difference_in_changes_between_members_as_percent_of_their_mean_size": 16.7}, "PBEsol against r²SCAN": {"on_each_member's_sign": {"agree": 2, "disagree": 0}, "on_each_pair's_order": {"agree": 1, "disagree": 0}, "mean_difference": 0.055, "mean_absolute_difference_as_percent_of_the_mean_size": 13.1, "mean_absolute_difference_in_changes_between_members_as_percent_of_their_mean_size": 25.0}}}]}